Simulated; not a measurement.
{"property": "binding of a point defect to a dislocation", "host": "AlSb", "host_structure": "zinc-blende", "dislocation": "90° Shockley partial", "burgers_vector": "1/6⟨112⟩, 2.52 Å long", "line": "⟨110⟩", "glide_plane": "{111}", "core": "Sb core", "form": "glide set, with the double-period reconstruction", "defect": "Ti in place of Al", "series": ["Substitutes for Al, and its vacancy, at the 90° Shockley partial (Sb core; double period) in AlSb, by defect", "Ti in place of Al at the dislocations of AlSb, by dislocation"], "definition": "The defect's energy in the perfect crystal less that at its best place found at the core, each over the same cell without it, so that a positive value means attraction. The defect is defined by the atoms added and removed, and may take any shape. The main value has the Fermi level 40% of the way up each method's own gap, which is about as near to the middle as the clean cores stay neutral in both r²SCAN and HSE06, and on each side the charge that HSE06 makes stable there, among those found. The cores' own bands keep their filling.", "cell": "A periodic cell of 576 atoms, 17.5 Å long along the line, has two straight dislocations of opposite sign, joined by a ribbon of intrinsic stacking fault. Each lies 21 Å from the nearest other, and the cell was strained to cancel its mean stress, except along the line. The two cores are chemically unlike, and can carry opposite charges, which shifts each one's electrostatic potential. One dislocation takes the defect.", "method": "Plane-wave PAW DFT in our DFT code, at 0 K, with no vibrations or spin–orbit coupling. Every run has a cutoff of 330 eV (the middle of its fade, and below the program's default for many elements), with our DFT code's larger frozen core for Sb, and Gaussian smearing of 0.01 eV. r²SCAN relaxed the structures, at its own lattice. The values in HSE06 and a dielectric-dependent r²SCAN hybrid (9.7% exact exchange, which is 1/ε∞ in r²SCAN) are single points on those. Each supercell's energy follows our DFT code's search for lower electronic states, magnetic ones included. The reference is a perfect supercell of 576 atoms with the same length along the line. Forces are under 0.02 eV/Å, at the k-point (¼, ¼, ¼). Charged cells have Kumagai and Oba's correction, with r²SCAN's static permittivity (a mean of 11.6), and the two cells are aligned by the potential at the atoms farthest from the cores. A charge counts only where our own test finds its carriers bound to the defect, and not spread through the cell or along a core. A carrier that only a hybrid's own relaxation would trap is missed.", "search": "At the core the learned potential PET-MAD made 65 relaxations, from unlike sites and from random leaps. At each charge of the main search another learned potential relaxed 45 starts. DFT relaxed 23 structures: the lowest of those and some sites picked for their strain or bonding, and at other charges its own lowest and some with a bond opened. The perfect crystal was searched likewise, with 6 in DFT. At the charge −1 at the core, HSE06 was also run on a structure of higher spin (4 Sb at 2.71–2.79 Å, 0.7 Å from the core's middle), which in r²SCAN has 2 μB and lies 0.25 eV above the best. Each hybrid that ran at that charge takes the lower of the two, which in HSE06 is that structure.", "known_errors": "This kind of calculation missed its small check against measurements. In Si, r²SCAN binds neutral O 44% and neutral B 90% more strongly than measured, and neutral Au 53% more weakly, though measurements average over sites. A weaker check of sites, mostly against images of nitride alloys, passed with 9 of 10: in eight cases in GaN, AlN and diamond (four from one experiment) r²SCAN puts the solute on the observed side of the core, as its size alone would, and in GaN it picks the dislocation that gathers more Al, but not the one that gathers more Mg. Binding energies in other hosts, and the charge levels, are unchecked. In 15 repeats, a cell with 1.8 times the atoms changed r²SCAN's binding by 0.025 eV (3%) on average, and by up to 0.08 eV (20%) for a charged dopant in GaAs. In 5, a longer line changed it by 0.016 eV (1%) on average. In 29 random cases, two searches from different seeds, one twice as wide and neither with exchanges of atoms, gave main values within 0.05 eV in 25. For a vacancy and an interstitial in SiC they differed by 0.6 and 0.7 eV (19 and 66%). In 6 cases the energy at some charge differed by over 0.1 eV, so the other charges and the levels are less sure. On 67 bindings in 14 semiconductors, r²SCAN in VASP differed by 0.024 eV (2%) on average, and at most by 0.18 eV (43%), for Cu in InP. That leaves out five in which VASP ended in another spin state, and those in which it gave no value. In 58 tests of r²SCAN, PBEsol and RPBE on small cells, these settings gave forces within 0.5% of those at 600 eV with the default cores.", "doubts": ["A charged defect's binding here includes the electrostatic potential of a charged line, which depends on the distance to the other core, and in a real crystal on its screening."], "charge": {"at_the_core": -2, "in_the_perfect_crystal": 0}, "binding_energy_eV": {"r²SCAN": 1.24, "HSE06": 0.99, "dielectric-dependent r²SCAN hybrid": 1.08}, "agreement": "All find attraction. They span 0.25 eV, or 23% of their mean size.", "by_charge": {"+1": {"r²SCAN at the core": "changes the other dislocation's bonds, probably by passing carriers to it", "r²SCAN in the perfect crystal": "4 Sb at 2.70 Å, 0.0 μB"}, "0": {"r²SCAN at the core": "4 Sb at 2.74–2.78 Å, 1.0 μB", "r²SCAN in the perfect crystal": "4 Sb at 2.73 Å, 1.0 μB", "binding_eV": {"r²SCAN": 0.41, "HSE06": 0.41}}, "−1": {"r²SCAN at the core": "5 Sb at 2.61–3.05 Å, 0.0 μB", "r²SCAN in the perfect crystal": "4 Sb at 2.75 Å, 2.0 μB", "binding_eV": {"r²SCAN": 1.1, "HSE06": 0.82}}, "−2": {"r²SCAN at the core": "5 Sb at 2.77–3.11 Å, 1.0 μB", "r²SCAN in the perfect crystal": "not calculated"}, "−3": {"r²SCAN at the core": "5 Sb at 2.69–3.10 Å, 0.0 μB, but not stable while the clean core is neutral, so the core itself may hold these carriers", "r²SCAN in the perfect crystal": "not calculated"}}, "charge_levels": {"about": "Transitions between the charges that count, in eV above the perfect crystal's valence edge, so with no shallow, hydrogen-like ones. HSE06 has only the charges that r²SCAN makes stable, or nearly so, in or near its gap, at the core or in the crystal. The core's are given only within the window in which the clean core stays neutral, as judged by the clean array's bands and by opening a bond to trap two carriers. Here it's narrowed by a deeper trap, which separate runs found by relaxing a guest's charged form without the guest.", "r²SCAN": {"crystal's_gap": 1.52, "in_the_perfect_crystal": {"+1/0": 0.21, "0/−1": 0.82}, "window": [0.31, 0.63], "at_the_core": "none found", "binding_eV_with_the_Fermi_level_at_the_window's_ends": [0.64, 1.28]}, "HSE06": {"crystal's_gap": 1.79, "in_the_perfect_crystal": {"+1/0": 0.06, "0/−1": 0.9}, "window": [0.31, 0.85], "at_the_core": {"0/−2": 0.43}, "binding_eV_with_the_Fermi_level_at_the_window's_ends": [0.41, 1.26]}}, "by_place": {"about": "r²SCAN's binding at each unlike place that it relaxed, with the charge 0 there and in the perfect crystal. It leaves out 2 where the defect didn't hold that charge or the other dislocation changed, which may be lower.", "columns": ["x from the core's middle (Å)", "y", "the clean site's volume (% over the crystal's)", "nearest atoms", "binding (eV)"], "rows": [[-0.7, 0.6, 1.9, "4 Sb at 2.74–2.78 Å", 0.41], [1.3, 0.7, 2.0, "4 Sb at 2.73–2.79 Å", 0.36], [4.6, 0.4, 4.6, "4 Sb at 2.70–2.79 Å", 0.29], [2.8, 3.8, 5.3, "4 Sb at 2.75–2.82 Å", 0.24], [-12.3, -10.3, 0.0, "4 Sb at 2.73–2.74 Å", -0.01, "between the dislocations"], [-2.3, -7.0, -3.5, "4 Sb at 2.69–2.71 Å", -0.07]]}, "structures_in_r²SCAN": {"about": "Of the main states. Atoms are given in Å from the guest, with z along the line, and at the core y normal to {111}. The crystal's nearest neighbours are 2.68 Å apart. A Löwdin charge depends on its basis, and suits only a comparison of the two places.", "clean_core": {"period_ang": 8.74, "in_8.74_ang_of_line": {"rings_of_3_4_5_or_7_atoms": {"5": 4, "7": 8}, "atoms_without_their_four_usual_neighbours": {"Sb bonded to 3 Al and 1 Sb": 4}}, "shortest_and_longest_bonds_ang": {"Al–Sb": [2.61, 2.79], "Sb–Sb": [2.9, 2.9]}, "least_and_greatest_bond_angle_deg": [95, 133]}, "at_the_core": {"ang_from_the_core's_middle": 3.7, "side": "level with its middle", "clean_site's_Voronoi_volume_percent_over_the_crystal's": -2.4, "clean_site's_neighbours": {"Sb": 4}, "electron's_potential_energy_at_the_clean_site_over_the_far_atoms'_eV": -0.22, "nearest_atoms": "5 Sb at 2.77–3.11 Å", "ang_off_its_site": 1.11, "host_atoms_that_moved_over_0.3_bonds": 3, "Lowdin_charge_e": 0.82, "moment_added_to_the_cell_muB": 1.0, "guest's_Hirshfeld_moment_muB": 0.99, "charge_correction_eV": 0.2, "atoms": ["Ti 0.00 0.00 0.00", "Sb -0.35 -0.88 2.60", "Sb -0.38 -0.86 -2.61", "Sb 0.35 2.77 0.00", "Sb -2.84 -0.75 0.06", "Sb 3.04 -0.65 0.00", "Al 0.16 -3.48 -2.26", "Al 0.19 -3.49 2.28", "Al -0.99 3.66 -2.18", "Al -0.95 3.69 2.19", "Sb 1.37 -4.28 0.01", "Al 1.14 0.30 4.43", "Al -4.19 0.20 -2.00", "Al -4.15 0.23 2.14", "Al 0.84 0.23 -4.66", "Al -3.33 -3.39 0.06", "Al 2.91 3.77 -0.01"]}, "in_the_perfect_crystal": {"nearest_atoms": "4 Sb at 2.73 Å", "ang_off_its_site": 0.0, "host_atoms_that_moved_over_0.3_bonds": 0, "Lowdin_charge_e": 0.86, "moment_added_to_the_cell_muB": 1.0, "guest's_Hirshfeld_moment_muB": 1.0, "relaxation_volume_from_the_cell's_pressure_ang3": 6.2, "atoms": ["Ti 0.00 0.00 0.00", "Sb 1.31 -0.92 -2.22", "Sb -0.03 2.73 0.00", "Sb -2.58 -0.88 0.00", "Sb 1.30 -0.92 2.22", "Al -2.53 -3.57 0.00", "Al 0.00 0.00 -4.37", "Al 2.52 3.57 0.00", "Al 0.00 0.00 4.37", "Al 1.28 -3.59 -2.20", "Al -3.81 0.01 -2.19", "Al 1.28 -3.59 2.20", "Al 3.81 0.00 -2.20", "Al 3.81 0.00 2.20", "Al -1.27 3.60 -2.19", "Al -1.27 3.60 2.20", "Al -3.82 0.01 2.20"]}}, "run_times": ["r²SCAN relaxation of the host alone in the dipole's cell, with a search for lower electronic states, in our DFT code (576 atoms): 659 s on 32 vCPUs (AMD EPYC).", "a search of a defect's sites and shapes, with the learned potential PET-MAD, 2 runs (576 atoms): 166 to 218 s each on 16 vCPUs (AMD EPYC, AMD EPYC 9755).", "r²SCAN relaxation of the defect in the dipole's cell, with a search for lower electronic states, in our DFT code, 23 runs (576 atoms): 82 to 252 s each on one H100.", "relaxations with a learned potential, and not DFT, 8 runs (576 atoms): 3 to 8 s each on one shared H100.", "r²SCAN relaxation of the host after the guest has left, in the dipole's cell, with a search for lower electronic states, in our DFT code, 5 runs (576 atoms): 52 to 127 s each on one H100.", "HSE06 single point of the defect in the dipole's cell, with a search for lower electronic states, in our DFT code, 6 runs (576 atoms): 160 to 465 s each on one H100.", "HSE06 single point of the host alone in the dipole's cell, with a search for lower electronic states, in our DFT code (576 atoms): 63 s on one H100.", "r²SCAN relaxation of carriers that the clean core traps, in the dipole's cell, with a search for lower electronic states, in our DFT code, 2 runs (576 atoms): 58 to 95 s each on one H100.", "HSE06 single point of carriers that the clean core traps, in the dipole's cell, with a search for lower electronic states, in our DFT code (576 atoms): 68 s on one H100.", "dielectric-dependent r²SCAN hybrid single point of the defect in the dipole's cell, with a search for lower electronic states, in our DFT code (576 atoms): 216 s on one H100.", "dielectric-dependent r²SCAN hybrid single point of the host alone in the dipole's cell, with a search for lower electronic states, in our DFT code (576 atoms): 90 s on one H100.", "r²SCAN relaxation of the host alone in the perfect supercell, with a search for lower electronic states, in our DFT code (576 atoms): 31 s on one H100.", "r²SCAN relaxation of the defect in the perfect supercell, with a search for lower electronic states, in our DFT code, 6 runs (576 atoms): 68 to 118 s each on one H100.", "HSE06 single point of the defect in the perfect supercell, with a search for lower electronic states, in our DFT code, 3 runs (576 atoms): 89 to 673 s each on one H100.", "HSE06 single point of the host alone in the perfect supercell, with a search for lower electronic states, in our DFT code (576 atoms): 67 s on one H100.", "dielectric-dependent r²SCAN hybrid single point of the defect in the perfect supercell, with a search for lower electronic states, in our DFT code (576 atoms): 400 s on one H100.", "dielectric-dependent r²SCAN hybrid single point of the host alone in the perfect supercell, with a search for lower electronic states, in our DFT code (576 atoms): 93 s on one H100."]}